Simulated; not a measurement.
{"formula": "MgZn2S3", "space_group": "Cmc2_1", "property": "large polarons", "method": {"name": "r²SCAN, by Fröhlich's model and Feynman's solution of it, from the band masses, the Born charges and the vibrations at Γ", "program": "dft", "known_error": "In our tests on six simple semiconductors and halides, the electrons' coupling lay within 20% of the value that follows from measurements in five (listed by Devreese, arXiv:cond-mat/0004497) and was half of it in CuCl (whose measured phonon we took from memory), and holes, edges of d or f bands and compounds of Pb, Bi or Po weren't tested."}, "notes": ["Masses are in electron masses, at the polar phonons' energy from each band edge, and α is the Fröhlich coupling. The model leaves out short-range forces, which can trap a carrier whatever its α.", "The remaining notes are on the crystal's structure and ground state.", "The gap in r²SCAN is typically 20 to 30% too narrow, by our tests."], "values": {"electron_frohlich_coupling": 0.669, "electron_polaron_binding_meV": 31, "electron_polaron_mass_m_e": 0.26, "hole_frohlich_coupling": 1.52, "hole_polaron_binding_meV": 70, "hole_polaron_mass_m_e": 1.8, "mean_longitudinal_polar_phonon_meV": 45}, "structure": {"cell": {"a": 11.644, "b": 6.723, "c": 6.317}, "sites": [["Mg", "4a", 0, 0.1704, 0], ["Zn", "8b", 0.1686, 0.3349, 0.4986], ["S", "4a", 0, 0.1779, 0.6125], ["S", "8b", 0.1726, 0.3394, 0.1278]], "relaxed_in": "r²SCAN", "starting_structure": "a calculated one from the Alexandria database"}, "ground_state": {"method": "r²SCAN", "program": "dft", "energy_above_hull_meV_per_atom": 17, "magnetic_order": "none"}, "notes_on_the_results": {"notes": ["ε∞ is 4.77 and ε₀ is 7.70, and 1/ε∞ − 1/ε₀, as a mean over directions, is 0.0799. The longitudinal polar modes that screen most lie between 39 and 49 meV.", "Electrons, at Γ: the conductivity mass is 0.23, and α uses ⟨√m⟩² = 0.23. Summed over the polar modes, α is 0.67, and with a mean phonon of 45 meV the length √(ħ/2mω) is 19.0 Å. The polaron is bound by 30.7 meV, and its mass is 0.26.", "Holes, at Γ: the conductivity mass is 1.4, and α uses ⟨√m⟩² = 1.2, over 3 bands. Summed over the polar modes, α is 1.52, and with a mean phonon of 45 meV the length √(ħ/2mω) is 8.4 Å. The polaron is bound by 70.4 meV, and its mass is 1.8. The bands' mixing, which is left out, would make the polaron heavier. By direction and band, the masses run from about 0.21 to 2.1 or more, so one mass stands for them only roughly."]}, "run_times": {"this_property": ["r²SCAN DFPT Γ-point phonons, permittivity and Born charges with their ground state (12 atoms, 36 k-points, further k-points of its own for the field's response): 35 s on 16 vCPUs (AMD EPYC).", "r²SCAN single point with band energies (12 atoms, 36 k-points, bands at 56 k-points): 19 s on 4 vCPUs (AMD EPYC).", "Together these used 11 vCPU-minutes."]}}